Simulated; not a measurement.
{"formula": "Hg2PaBr5", "space_group": "I4/mmm", "property": "plasma frequency and Fermi velocity", "method": {"name": "r²SCAN+rVV10", "program": "The DFT code and BoltzTraP2 26.3.1", "known_error": "In our tests on 28 metals, its plasma frequencies missed the measured ones by 13% in the median and were mostly too high, most of all in the magnets Fe and FeSn, at 1.7 and 2.6 times the measured."}, "notes": ["BoltzTraP2 interpolated the bands from 12962 irreducible k-points. The sums over the Fermi surface are at 300 K, without spin–orbit coupling. The plasma frequency is Drude's, unscreened. All electrons are taken to have one mean free path λ, which isn't calculated. Correlations that make electrons heavier are left out.", "In reality an actinide's 5f bands are much changed by spin–orbit coupling and by correlation, which are left out, so these figures are only a rough guide wherever those bands reach the Fermi level.", "These are the figures of the magnetic order that is given, and can change much with that order.", "The remaining notes are on the crystal's structure and ground state.", "Few compounds of Pa have been made, so a missing competing phase is likelier than usual.", "A partly filled 5f shell has several states in r²SCAN, and a calculation can end in one that is up to 0.1 eV per atom above the lowest, with another gap and another ranking of the magnetic orders.", "r²SCAN+rVV10 can give a metal moments that are too large, or that the real one lacks, and can choose the wrong order."], "caution": "Some of these results are doubtful; see the notes after them.", "structure": {"cell": {"a": 10.131, "c": 5.717}, "sites": [["Hg", "4d", 0, 0.5, 0.25], ["Pa", "2a", 0, 0, 0], ["Br", "2b", 0, 0, 0.5], ["Br", "8h", 0.1872, 0.1872, 0]], "relaxed_in": "r²SCAN+rVV10", "starting_structure": "a calculated one from the Alexandria database"}, "values": {"plasma_frequency_eV": 1.88, "rms_fermi_velocity_1e5_m_per_s": 2.04, "resistivity_times_mean_free_path_1e-16_ohm_m2": 83.8, "lowest_plasma_frequency_eV": 0.28, "highest_plasma_frequency_eV": 3.22, "resistivity_times_mean_free_path_along_best_axis_1e-16_ohm_m2": 30.0, "resistivity_times_mean_free_path_along_worst_axis_1e-16_ohm_m2": 819}, "ground_state": {"method": "r²SCAN+rVV10", "program": "dft", "energy_above_hull_meV_per_atom": 94, "magnetic_order": "antiferromagnetic", "kind_of_order_is_decided_in_this_method": false}, "notes_on_the_results": {"notes": ["The plasma frequency is 0.28 eV in the ab plane and 3.22 along c, with a root mean square of 1.88. On their own k-mesh, these sums have 1.18 states per eV and atom at the Fermi level.", "The resistivity times λ is 819 × 10⁻¹⁶ Ω m² in the ab plane and 30.0 along c, with a harmonic mean of 83.8.", "A plasma frequency under 0.2 eV may be mostly the k-mesh's noise.", "Its free electrons move almost only along one direction. Such a metal often opens a gap by a Peierls distortion, which needs a larger cell or less symmetry than the relaxation allows.", "The remaining notes are on the crystal's structure and ground state.", "The ground state's moments on protactinium are the spins alone, without the orbital moments that spin–orbit coupling brings. The real moments on protactinium, and their order, may be quite different, or they may vanish.", "The magnetic order is undecided, since the lowest states are too close to rank with confidence.", "r²SCAN puts the filled 5f levels of protactinium too high and the empty ones too low, which can close a gap. Such salts are usually insulators, so the real crystal may well have a gap.", "Spin–orbit coupling takes the ground state's largest spin moment from 0.44 to 0.29 μB."]}, "run_times": {"this_property": ["r²SCAN+rVV10 single point with band energies, 48 runs (16 atoms, 180 k-points, spin-polarised): from 57 s (bands at 42 k-points) to 5.8 min (bands at 589 k-points) on 16 vCPUs, summing to 2.5 h.", "BoltzTraP2, band interpolation and Boltzmann transport, 5 runs (16 atoms, 4 bands): from 3 s (42 irreducible k-points) to 20 s (2,063 irreducible k-points) on 4 vCPUs (AMD EPYC), summing to 33 s.", "BoltzTraP2, band interpolation and Boltzmann transport, 2 runs (16 atoms, 4 bands): 86 s (6,171 irreducible k-points) and 7.0 min (12,962 irreducible k-points) on 32 vCPUs (AMD EPYC).", "Together these used 45 vCPU-hours."]}}